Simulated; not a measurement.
{"formula": "Mg2RhZn6", "space_group": "P-3m1", "property": "optical response and colour of a metal", "method": {"name": "r²SCAN", "program": "dft", "known_error": "In our tests on 21 metals, its reflectance near 633 nm missed the measured one by 4 percentage points in the median, but by 19 to 28 in copper, TiN and AuAl₂, and in an earlier test by 38 in VN."}, "notes": ["The spectrum is that of independent particles, without local fields or spin–orbit coupling. The free electrons' damping isn't calculated, but taken as 0.1 eV. The transitions between bands are smeared by 0.1 eV, and their lifetimes, which would smooth peaks and dips, are left out.", "A reflectance is a flat surface's at normal incidence, and the colour is that of its mirror reflection in daylight. They and ε are means over polarisations. The film is free-standing and has that mean ε, and the sunlight is AM1.5G. The sphere is far smaller than the wavelength, and a value for a range is a mean over photon energy. The dip is the lowest clear local minimum from 390 to 750 nm, and its place is only rough.", "The lowest plasmon is taken as the first energy at which ε₁ rises through zero with an ε₂ under 2, or under 5 if that zero is sharp. The strongest peak of energy loss can lie far higher. Over 8 eV ε₁ often grazes zero, so the plasmon can be many eV wide, and another zero could have counted. Its energy hasn't been tested against measurement."], "structure": {"cell": {"a": 5.108, "c": 6.363}, "sites": [["Mg", "2d", "1/3", "2/3", 0.0771], ["Rh", "1a", 0, 0, 0], ["Zn", "6i", 0.1696, 0.8304, 0.6733]], "relaxed_in": "r²SCAN", "starting_structure": "a calculated one from the Alexandria database"}, "values": {"unscreened_plasma_energy_of_free_electrons_eV": 5.64, "least_unscreened_plasma_energy_over_polarisations_eV": 5.22, "polarisation_of_plasmon_and_onset": "along c", "lowest_plasmon_eV": 12.89, "interband_onset_eV": null, "reflectance_percent": {"450 nm": 64, "550 nm": 64, "633 nm": 71, "650 nm": 72}, "permittivity_at_633_nm": {"ε1": -13, "ε2": 18}, "dip_in_reflectance": {"wavelength_nm": 520, "reflectance_percent": 62}, "interband_ε2": {"0.5 eV": 102, "0.75 eV": 85, "1 eV": 56, "1.25 eV": 38, "1.5 eV": 28, "2 eV": 17, "3 eV": 14, "5 eV": 4.0}, "plasmonic_quality_−ε1/ε2_at_633_nm": 0.76, "colour_CIELAB": {"L*": 85, "a*": 4, "b*": 1, "C*": 4}, "sunlight_absorbed_by_an_opaque_piece_percent": 27, "daylight_through_a_10_nm_film_percent": 23, "width_of_hyperbolic_range_eV": 0.0, "absorption_of_a_small_sphere_in_water_um2_per_um3": {"400 to 700 nm": 14, "700 to 1350 nm": 2.8}, "mean_interband_ε2_from_800_to_2500_nm": 60}, "ground_state": {"method": "r²SCAN", "program": "dft", "energy_above_hull_meV_per_atom": 92, "magnetic_order": "none"}, "notes_on_the_results": {"notes": ["The free electrons' plasma energy is 5.64 eV (5.2 across c and 6.4 along c). The plasmon is given for light polarised along c, where the crystal conducts best. With the transitions between bands, the lowest plasmon lies at 12.89 eV, where that polarisation's ε₁ rises through zero and ε₂, with the free electrons' part, is 0.77.", "For light polarised along c, the ε₂ of the transitions between bands is already over 1 at 0.3 eV, the lowest energy that is looked at, so no onset is given. A clear window, in which it stays under 1 just above the plasmon, is looked for only where the plasmon lies under 5 eV.", "At 633 nm, by axis, ε is −12 + 21i across c and −17 + 11i along c. Depending on the polarisation, it reflects 67% across c and 79% along c, a contrast of 12 points.", "The absorption of a small sphere of it in water has no strong, clear peak between 0.5 and 5 eV, but rises to 120 μm² per μm³ by 5 eV. The sphere's plasmon needs ε₁ near −3.5 and a small ε₂."]}, "run_times": {"this_property": ["r²SCAN single point with independent-particle optics (9 atoms, 525 k-points, 105 bands, k·p interpolation between the k-points): 57 s on 4 vCPUs (AMD EPYC)."]}}